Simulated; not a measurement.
{"formula": "La6P2TeS3", "space_group": "C2/m", "property": "optical response and colour of a metal", "method": {"name": "r²SCAN+rVV10", "program": "dft", "known_error": "In our tests on 21 metals, its reflectance near 633 nm missed the measured one by 4 percentage points in the median, but by 19 to 28 in copper, TiN and AuAl₂, and in an earlier test by 38 in VN."}, "notes": ["The spectrum is that of independent particles, without local fields or spin–orbit coupling. The free electrons' damping isn't calculated, but taken as 0.1 eV. The transitions between bands are smeared by 0.1 eV, and their lifetimes, which would smooth peaks and dips, are left out.", "A reflectance is a flat surface's at normal incidence, and the colour is that of its mirror reflection in daylight. They and ε are means over polarisations. The film is free-standing and has that mean ε, and the sunlight is AM1.5G. The sphere is far smaller than the wavelength, and a value for a range is a mean over photon energy. The dip is the lowest clear local minimum from 390 to 750 nm, and its place is only rough.", "r²SCAN+rVV10 misplaces the f levels of La, so the transitions from or to them are unreliable.", "The lowest plasmon is taken as the first energy at which ε₁ rises through zero with an ε₂ under 2, or under 5 if that zero is sharp. The strongest peak of energy loss can lie far higher."], "values": {"unscreened_plasma_energy_of_free_electrons_eV": 3.46, "least_unscreened_plasma_energy_over_polarisations_eV": 2.96, "polarisation_of_plasmon_and_onset": "in the direction in which the crystal conducts best", "lowest_plasmon_eV": 1.74, "interband_onset_eV": null, "width_of_clear_window_above_plasmon_eV": 0.0, "reflectance_percent": {"450 nm": 24, "550 nm": 16, "633 nm": 7, "650 nm": 7}, "permittivity_at_633_nm": {"ε1": 2.1, "ε2": 1.4}, "dip_in_reflectance": {"wavelength_nm": 650, "reflectance_percent": 7}, "interband_ε2": {"0.5 eV": 35, "0.75 eV": 10, "1 eV": 3.9, "1.25 eV": 2.0, "1.5 eV": 1.3, "2 eV": 1.2, "3 eV": 4.8, "5 eV": 7.0}, "colour_CIELAB": {"L*": 46, "a*": -10, "b*": -18, "C*": 20}, "sunlight_absorbed_by_an_opaque_piece_percent": 53, "daylight_through_a_10_nm_film_percent": 78, "width_of_hyperbolic_range_eV": 0.0, "absorption_of_a_small_sphere_in_water_um2_per_um3": {"400 to 700 nm": 11, "700 to 1350 nm": 28}, "mean_interband_ε2_from_800_to_2500_nm": 7.4}, "structure": {"cell": {"a": 18.512, "b": 4.259, "c": 8.547, "beta": 102.62}, "sites": [["La", "4i", 0.1683, 0, 0.5803], ["La", "4i", 0.1751, 0, 0.0956], ["La", "4i", 0.4971, 0, 0.7263], ["P", "4i", 0.3327, 0, 0.666], ["Te", "2a", 0, 0, 0], ["S", "2c", 0, 0, 0.5], ["S", "4i", 0.3365, 0, 0.1658]], "relaxed_in": "r²SCAN+rVV10", "starting_structure": "a calculated one from the Alexandria database"}, "ground_state": {"method": "r²SCAN+rVV10", "program": "dft", "energy_above_hull_meV_per_atom": 35, "magnetic_order": "none"}, "notes_on_the_results": {"notes": ["The free electrons' plasma energy is 3.46 eV (3.7 along b, 3.7 at 23° from a and 3.0 at 35° from c). The plasmon is given for light polarised in the direction in which the crystal conducts best. With the transitions between bands, the lowest plasmon lies at 1.74 eV, where that polarisation's ε₁ rises through zero and ε₂, with the free electrons' part, is 1.3.", "Up to 8 eV, the mean ε₂ of the transitions between bands has local peaks of 4.8 at 2.9 eV and 7.6 at 5.4 eV. For light polarised in the direction in which the crystal conducts best, the ε₂ of the transitions between bands is already over 1 at 0.3 eV, the lowest energy that is looked at, so no onset is given. But it falls under 1 higher up. Counting only energies below 5 eV, it stays there longest from 1.45 eV, and that stretch ends at 1.72 eV. It is over 1 at the plasmon, so no clear window, in which it would stay under 1, opens there.", "Between 0.5 and 5 eV, a small sphere of it in water absorbs with its most prominent peak at 1.49 eV, where its cross-section for each volume is 100 μm² per μm³ and ε is −3.5 + 1.4i for the polarisation that absorbs most. The sphere's plasmon needs ε₁ near −3.5 and a small ε₂.", "From 6.96 eV to 7.24 eV, ε₁ is negative for one polarisation and positive for another. But to count as hyperbolic it has to be larger in size than ε₂ in both, and no such range is 0.05 eV wide. Within that stretch it comes nearest at 7.06 eV, where ε is −0.65 + 7.6i along b and 0.62 + 7.4i at 22° from c."]}, "run_times": {"this_property": ["r²SCAN+rVV10 single point with independent-particle optics (12 atoms, 200 k-points, 100-point k-mesh for the optics, 218 bands, k·p interpolation between the k-points): 2.1 min on 16 vCPUs (AMD EPYC)."]}}